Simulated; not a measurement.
{"material": "amorphous Zn₇₃Ga₁₃Mg₈W₆ oxide", "family": "amorphous oxide semiconductors", "design": {"base": "Zn", "second": "Ga", "second_percent": 13, "third": "W", "third_percent": 6, "fourth": "Mg", "fourth_percent": 8}, "nominal_atomic_percent": {"Ga": 5.95, "Mg": 3.66, "O": 54.23, "W": 2.75, "Zn": 33.41}, "method": "One cell of this glass, which learned potentials quenched from the melt and DFT then relaxed. One cell's values scatter about the glass's. Springs kept the hot anions from pairing. So fast a quench leaves more disorder than a real glass has, and the composition may really crystallise or unmix. VASP then calculated the cells in r²SCAN+rVV10 at one k-point, without spin. A cell counts as relaxed if no force is over 0.15 eV/Å. A learned potential proposes how the ions follow a strain or a field, and directions in which it slides are pinned. That can leave one cell's modulus a fifth too high. The moduli are Voigt's averages, an upper bound. Neighbours are counted within 1.32 times the cation's usual distance to its three nearest anions, and their means are over the cations. The mean bond length averages each kind of bond's median. The formation energy is from the elements' crystals and molecules, whose runs had their own cutoff and k-meshes, with no correction. The electrons' responses are plain r²SCAN's. ε∞ is from our DFT code, by perturbation theory on a 3×3×3 mesh, with the cells as VASP had relaxed them. The ions' part of κ is VASP's, with Born charges from a finite field at one k-point. The spectrum is VASP's, of independent electrons on a 3×3×3 mesh, with the empty bands raised by HSE06's shift. Tauc's line is fitted where α is 30,000 to 200,000 per cm, and no gap is given where it ends well below the cells' lowest transitions. The index is at 633 nm, from our DFT code's ε∞, with that spectrum's dispersion.", "check_against_measurements": {"summary": "Against measurements on dense films and bulk glasses of oxides and oxynitrides, this method's mean error, and its root-mean-square error in a change, were: density 1% low and 5% (45 cases); Young's modulus 18% low and 21% (29 cases); index 1% high and 3% (34 cases); dielectric constant κ 3% low and 37% (76 cases); Tauc gap 13% low and 23% (31 cases, and 1 with no value). Over amorphous materials of all sorts, they were 1% high and 2% for 50 bond lengths, and 1% high and 13% for 53 coordination numbers. No formation energy or thermal conductivity was compared. Those cases had ε∞ from VASP's finite field at one k-point, so the index and κ with our DFT code's ε∞ haven't been compared with measurements.", "properties": {"density": {"bar": "met", "least_change_taken_as_resolved": "12%"}, "Young's modulus": {"bar": "missed, with an error in a change of 21% (23% among films), against a bar of 11% and 64% for predicting no change", "least_change_taken_as_resolved": "26%"}, "refractive index": {"bar": "missed, with an error in a change of 4.1% among films, against a bar of 3.5% and 19% for predicting no change", "least_change_taken_as_resolved": "7%"}, "dielectric constant κ": {"bar": "missed, with an error in a change of 37% (45% among films), against a bar of 15% and 90% for predicting no change", "least_change_taken_as_resolved": "57%"}, "mean bond length": {"bar": "missed, with an error in a change of 2.7% among films, against a bar of 2% and 22% for predicting no change", "least_change_taken_as_resolved": "4%"}, "mean coordination number": {"bar": "missed, with an error in a change of 13% (15% among films), against a bar of 10% and 69% for predicting no change", "least_change_taken_as_resolved": "17%"}}}, "atoms_in_the_cell": {"Ga": 6, "Mg": 3, "O": 55, "W": 3, "Zn": 34}, "density_g_per_cm3": 5.484, "youngs_modulus_gpa": 90.704, "mean_coordination": 4.196, "mean_bond_length_angstrom": 1.955, "formation_energy_ev_per_atom": -1.778, "static_dielectric_constant": 13.406, "refractive_index": 2.051, "bulk_modulus_gpa": 95.996, "shear_modulus_gpa": 33.781, "electronic_dielectric_constant": 4.004, "hse06_gap_between_levels_at_gamma_ev": 3.034, "failures": [], "structure_from_the_learned_potential": {"cubic_cell_side_angstrom": 10.805, "positions_angstrom": {"Ga": [[7.263, 3.202, 5.479], [8.785, 2.048, 3.038], [4.166, 8.99, 10.317], [1.125, 7.943, 6.813], [4.11, 9.393, 7.543], [7.043, 8.418, 6.323]], "Mg": [[2.747, 0.256, 1.787], [4.881, 4.874, 10.622], [2.352, 4.929, 5.857]], "O": [[10.488, 0.406, 9.149], [0.674, 2.104, 4.038], [0.392, 6.565, 10.603], [9.311, 5.646, 8.466], [1.101, 0.991, 0.892], [4.934, 1.594, 7.589], [4.919, 3.304, 9.525], [0.693, 5.082, 4.806], [6.052, 7.499, 5.047], [8.888, 7.874, 2.619], [0.505, 3.805, 9.977], [4.126, 5.13, 6.995], [6.251, 4.442, 4.586], [8.704, 7.726, 10.734], [9.262, 0.301, 3.532], [5.959, 8.601, 10.568], [3.589, 8.008, 3.173], [2.705, 8.977, 6.52], [6.467, 5.808, 10.106], [3.267, 5.792, 10.292], [0.709, 8.2, 5.063], [6.585, 10.068, 3.319], [10.578, 8.648, 7.858], [7.325, 7.155, 7.61], [4.003, 10.415, 9.103], [7.604, 3.873, 7.158], [9.279, 5.522, 1.425], [0.137, 0.267, 6.461], [2.602, 1.871, 8.745], [8.525, 9.494, 6.064], [4.15, 7.883, 8.709], [6.161, 6.885, 2.4], [10.723, 3.199, 7.193], [2.007, 10.565, 3.676], [6.148, 0.904, 10.031], [1.526, 6.19, 7.4], [3.45, 5.384, 4.247], [7.024, 2.206, 2.278], [0.78, 6.786, 2.467], [2.627, 2.835, 5.974], [8.828, 3.088, 4.531], [6.605, 1.471, 5.169], [5.78, 9.695, 6.883], [8.38, 3.087, 9.873], [1.899, 3.925, 1.753], [9.634, 2.539, 1.53], [8.466, 10.761, 0.693], [3.059, 9.362, 0.831], [4.835, 4.493, 1.693], [3.937, 1.558, 3.042], [8.372, 9.509, 8.723], [3.704, 1.545, 0.387], [8.807, 6.297, 5.024], [0.091, 8.935, 1.18], [8.397, 0.974, 7.426]], "W": [[10.092, 7.17, 1.093], [4.466, 1.559, 9.515], [9.695, 10.404, 7.732]], "Zn": [[4.217, 3.237, 7.062], [5.417, 8.569, 3.421], [8.438, 5.656, 6.699], [4.337, 6.164, 2.733], [10.612, 3.447, 5.198], [6.499, 0.695, 7.05], [1.964, 8.233, 1.878], [8.384, 9.696, 2.339], [1.679, 5.055, 0.123], [2.471, 8.881, 4.516], [5.063, 5.808, 5.404], [1.382, 1.862, 7.175], [9.058, 2.696, 8.053], [7.006, 7.101, 0.724], [7.732, 1.785, 0.362], [7.838, 10.728, 4.818], [1.742, 5.191, 3.202], [0.267, 4.869, 8.296], [2.58, 1.664, 4.431], [7.588, 6.737, 3.701], [7.239, 9.992, 10.195], [9.097, 7.559, 8.792], [10.502, 6.774, 4.326], [3.619, 3.016, 1.82], [6.244, 3.902, 2.788], [3.21, 6.142, 8.441], [1.267, 2.014, 10.097], [9.674, 4.024, 0.27], [5.997, 7.291, 8.94], [5.739, 1.025, 3.34], [0.662, 2.437, 2.145], [0.232, 0.134, 4.414], [10.416, 10.646, 0.418], [7.616, 4.694, 9.112]]}}, "structure_relaxed_by_dft": {"cubic_cell_side_angstrom": 10.787, "positions_angstrom": {"Ga": [[7.245, 3.205, 5.461], [8.774, 2.048, 3.021], [4.15, 8.955, 10.299], [1.119, 7.938, 6.801], [4.119, 9.391, 7.524], [7.056, 8.405, 6.306]], "Mg": [[2.75, 0.253, 1.784], [4.863, 4.882, 10.6], [2.357, 4.917, 5.854]], "O": [[10.487, 0.435, 9.144], [0.673, 2.09, 4.031], [0.389, 6.558, 10.581], [9.299, 5.614, 8.457], [1.108, 0.973, 0.895], [4.925, 1.589, 7.577], [4.879, 3.316, 9.502], [0.695, 5.073, 4.819], [6.041, 7.499, 5.036], [8.851, 7.849, 2.599], [0.508, 3.796, 9.958], [4.119, 5.134, 6.992], [6.248, 4.464, 4.569], [8.691, 7.695, 10.708], [9.247, 0.296, 3.521], [5.954, 8.587, 10.558], [3.578, 7.981, 3.155], [2.711, 8.956, 6.499], [6.458, 5.797, 10.095], [3.262, 5.842, 10.308], [0.687, 8.218, 5.048], [6.575, 10.047, 3.313], [10.564, 8.634, 7.867], [7.33, 7.134, 7.593], [3.993, 10.402, 9.089], [7.578, 3.864, 7.15], [9.279, 5.492, 1.456], [0.157, 0.256, 6.455], [2.589, 1.855, 8.744], [8.542, 9.49, 6.056], [4.162, 7.869, 8.679], [6.143, 6.853, 2.396], [10.72, 3.188, 7.185], [2.011, 10.533, 3.659], [6.137, 0.911, 10.01], [1.524, 6.176, 7.381], [3.442, 5.377, 4.248], [7.009, 2.21, 2.267], [0.764, 6.767, 2.476], [2.636, 2.832, 5.971], [8.816, 3.101, 4.511], [6.596, 1.468, 5.159], [5.796, 9.688, 6.87], [8.353, 3.085, 9.856], [1.892, 3.921, 1.752], [9.627, 2.526, 1.505], [8.443, 10.744, 0.689], [3.046, 9.35, 0.832], [4.82, 4.477, 1.681], [3.925, 1.549, 3.041], [8.362, 9.497, 8.709], [3.713, 1.527, 0.404], [8.791, 6.31, 5.025], [0.084, 8.914, 1.189], [8.392, 0.982, 7.424]], "W": [[10.064, 7.149, 1.097], [4.437, 1.559, 9.501], [9.685, 10.394, 7.724]], "Zn": [[4.229, 3.243, 7.061], [5.407, 8.549, 3.399], [8.445, 5.634, 6.688], [4.315, 6.14, 2.714], [10.598, 3.432, 5.194], [6.503, 0.706, 7.062], [1.937, 8.238, 1.888], [8.365, 9.679, 2.33], [1.676, 5.054, 0.129], [2.478, 8.851, 4.509], [5.055, 5.82, 5.401], [1.395, 1.846, 7.157], [9.059, 2.705, 8.052], [6.992, 7.094, 0.728], [7.697, 1.784, 0.352], [7.83, 10.723, 4.815], [1.733, 5.179, 3.206], [0.279, 4.862, 8.281], [2.575, 1.659, 4.429], [7.565, 6.704, 3.695], [7.214, 9.996, 10.165], [9.088, 7.533, 8.773], [10.491, 6.759, 4.316], [3.607, 3.001, 1.807], [6.245, 3.918, 2.77], [3.194, 6.151, 8.439], [1.191, 1.97, 10.051], [9.653, 4.021, 0.259], [6.01, 7.284, 8.926], [5.724, 1.02, 3.332], [0.666, 2.426, 2.136], [0.233, 0.103, 4.404], [10.388, 10.63, 0.432], [7.571, 4.676, 9.073]]}}, "run_times": ["r²SCAN response to a field in our DFT code, 4 runs (97 to 103 atoms): 30 to 34 s each on one H100."]}